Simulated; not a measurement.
{"formula": "MoCr2Ga", "space_group": "Ama2", "property": "magnetic moments under pressure", "method": {"name": "r²SCAN, from cells of slightly less and more volume with the shape and atoms relaxed, at 0 K", "program": "dft", "known_error": "In our tests of r²SCAN on three strongly magnetic metals, the net moment's fall with pressure was within 12% of the measured one in two of them, but three times too small in YFe₂, and in 29 crystals whose d ln m/d ln V was 1 or more, another meta-GGA found no magnetic order in half, and typically differed by a factor of two in the rest."}, "notes": ["r²SCAN can give V, Cr or Mn moments that are too large, or that the real metal lacks, and may then make it far too soft. In one test, on ten metals in which a third or more of the atoms were of those elements and had at least 1 μB, three bulk moduli were 24 to 43% below the measured ones, and the rest within 18%.", "The remaining notes are on the crystal's structure and ground state.", "r²SCAN puts the magnetic metals Cr, Fe and Co too low in energy beside many of their compounds, so one that has been made can seem unstable, most of all where that element is among its competing phases.", "r²SCAN can give a metal moments that are too large, or that the real one lacks, and can choose the wrong order."], "caution": "The crystal's structure or ground state is in some doubt; see the notes after the results.", "values": {"log_moment_slope_with_log_volume": 3.16, "hydrostatic_bulk_modulus_GPa": 130}, "structure": {"cell": {"a": 4.779, "b": 6.745, "c": 6.819}, "sites": [["Mo", "4b", 0.25, 0.1235, 0], ["Cr", "4a", 0, 0, 0.3713], ["Cr", "4b", 0.25, 0.3717, 0.2517], ["Ga", "4b", 0.25, 0.243, 0.6249]], "relaxed_in": "r²SCAN", "starting_structure": "a calculated one from the Open Quantum Materials Database"}, "ground_state": {"method": "r²SCAN", "program": "dft", "energy_above_hull_meV_per_atom": 133, "magnetic_order": "antiferromagnetic"}, "notes_on_the_results": {"notes": ["With 2% less and more volume (steps of 0.02 in ln V), and the shape and atoms relaxed, in the same magnetic order, the pressure changes by +2.71 and −2.49 GPa, which is a bulk modulus of 130 GPa. Each 1% of volume changes a by 0.32%, b by 0.32% and c by 0.36%.", "The integral of the spin density's size, which is 1.32 μB per atom, changes by −6.58% when squeezed and by +6.08% when stretched, so d ln m/d ln V is 3.16.", "The remaining notes are on the crystal's structure and ground state.", "In its magnetic order, a distortion strains the crystal by up to 0.5% and shifts atoms by up to 0.02 Å, which is averaged out in the structure that is given."]}, "run_times": {"this_property": ["r²SCAN relaxation in a fixed cell, 7 runs (8 atoms, 864 k-points, spin-polarised): from 91 s (3 steps) to 2.5 min (5 steps) on 16 vCPUs (AMD EPYC), summing to 15 min."]}}